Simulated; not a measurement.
{"formula": "Li4Co3OF11", "space_group": "P1", "property": "relaxed structure and formation energy", "method": {"name": "r²SCAN+U (U = 2.3 eV on Co)", "program": "dft", "known_error": "On oxides and halides with a U in our tests, it missed measured formation enthalpies by 0.03 eV per atom and volumes by 1% on average. Its competing phases and elements may have used any of our builds. Put on one zero, their energies agreed within 0.13 meV per atom in nine of ten, but about one magnetic run in fifty ended in another state."}, "notes": ["The hull is built from a list of measured and predicted phases of these elements, in the same method. Most of those were relaxed by a learned potential and then loosely by DFT, which in a few left the potential's cell as it was.", "The energies of the metals with a U, and of O₂, F₂ and Cl₂, each have a shift that is fitted to measured formation enthalpies.", "In our tests on fluorides of Cr and Co, the method favoured the metal's higher valence by about 0.2 eV per metal atom, which bears on the energy above the hull.", "A label such as Li1 counts that element's sites, in the structure's order.", "The formation energy is relative to bcc Li, Co's fitted energy, O₂'s fitted energy and F₂'s fitted energy.", "In our tests on five chlorides and bromides, the gap in r²SCAN with a U was up to 1.5 eV too narrow. We have tested no fluoride, whose gap may be several eV too narrow.", "r²SCAN+U can choose the wrong magnetic order, or give one to a crystal that really has none."], "caution": "Some of these results are doubtful; see the notes after them.", "structure": {"cell": {"a": 5.585, "b": 5.829, "c": 6.222, "alpha": 99.89, "beta": 100.79, "gamma": 96.98}, "sites": [["Li", "1a", 0, 0, 0], ["Li", "1a", 0.1911, 0.2604, 0.5943], ["Li", "1a", 0.4741, 0.8108, 0.7776], ["Li", "1a", 0.7163, 0.2957, 0.8249], ["Co", "1a", 0.2835, 0.5203, 0.1035], ["Co", "1a", 0.566, 0.0396, 0.3096], ["Co", "1a", 0.8685, 0.6689, 0.4604], ["O", "1a", 0.5608, 0.7133, 0.3127], ["F", "1a", 0.0551, 0.2703, 0.8576], ["F", "1a", 0.1813, 0.6098, 0.5802], ["F", "1a", 0.272, 0.8374, 0.0252], ["F", "1a", 0.3021, 0.2453, 0.2494], ["F", "1a", 0.4574, 0.0644, 0.6012], ["F", "1a", 0.4859, 0.4808, 0.8968], ["F", "1a", 0.6883, 0.0845, 0.0483], ["F", "1a", 0.7433, 0.3468, 0.4766], ["F", "1a", 0.8067, 0.7714, 0.7498], ["F", "1a", 0.9471, 0.9925, 0.422], ["F", "1a", 0.977, 0.5585, 0.1742]], "relaxed_in": "r²SCAN+U (U = 2.3 eV on Co)", "before_relaxation": {"source": "a calculated one from the Alexandria database", "space_group": "P1", "cell": {"a": 5.656, "b": 5.914, "c": 6.351, "alpha": 99.91, "beta": 100.88, "gamma": 96.67}, "sites": [["Li", "1a", 0, 0, 0], ["Li", "1a", 0.1851, 0.2625, 0.5932], ["Li", "1a", 0.4703, 0.8148, 0.7803], ["Li", "1a", 0.7157, 0.2969, 0.8187], ["Co", "1a", 0.286, 0.5198, 0.1063], ["Co", "1a", 0.5673, 0.0394, 0.3106], ["Co", "1a", 0.8642, 0.6686, 0.4614], ["O", "1a", 0.5617, 0.7141, 0.3159], ["F", "1a", 0.055, 0.2723, 0.8613], ["F", "1a", 0.1761, 0.6138, 0.5864], ["F", "1a", 0.2731, 0.836, 0.0311], ["F", "1a", 0.3016, 0.2455, 0.2496], ["F", "1a", 0.4576, 0.0676, 0.5992], ["F", "1a", 0.4853, 0.4804, 0.9038], ["F", "1a", 0.686, 0.0796, 0.0502], ["F", "1a", 0.7439, 0.3476, 0.4759], ["F", "1a", 0.8013, 0.7681, 0.748], ["F", "1a", 0.9424, 0.9915, 0.4254], ["F", "1a", 0.9851, 0.5615, 0.1833]]}}, "values": {"formation_energy_eV_per_atom": -2.469, "energy_above_hull_meV_per_atom": 78, "band_gap_eV": 1.94, "gap_is_direct": false, "least_direct_gap_eV": 1.99, "density_g_per_cm3": 3.69, "volume_Å3_per_atom": 10.19, "magnetic_order": "ferrimagnetic", "kind_of_order_is_decided_in_this_method": false, "net_moment_μB_per_formula_unit": 4.0, "dimensions_of_bonding": 3, "is_polar": true, "nearest_neighbours_Å": {"Li–F": 1.85, "Co–F": 1.86, "Co–O": 1.86}, "neighbours": {"Li1": "6 F (4 at 1.88 to 1.96, 1 at 2.23 and 1 at 2.70 Å) and 1 Li at 2.71 Å [1 more F at 2.96 Å]", "Li2": "7 F (4 at 1.93 to 2.06 and 3 at 2.32 to 2.61 Å)", "Li3": "6 F at 1.93 to 2.18 Å", "Li4": "6 F (4 at 1.85 to 2.02 and 2 at 2.27 to 2.51 Å) [1 more F at 2.89 Å]", "Co1 and Co3": "5 F at 1.86 to 2.04 Å and 1 O at 1.86 to 1.92 Å", "Co2": "1 O at 1.90 Å and 6 F at 1.92 to 2.22 Å", "O": "3 Co (1 at 1.86, 1 at 1.90 and 1 at 1.92 Å)", "F1": "3 Li (1 at 1.89, 1 at 1.93 and 1 at 1.96 Å) and 1 Co at 2.04 Å", "F2 and F9": "1 Co at 1.86 to 1.91 Å and 2 Li at 1.92 to 2.06 Å", "F3": "2 Li at 1.88 and 2.07 Å and 2 Co at 2.00 and 2.22 Å", "F4": "2 Co at 1.98 and 2.03 Å and 2 Li at 2.23 and 2.33 Å", "F5": "3 Li (1 at 1.98 and 2 at 1.99 Å) and 1 Co at 2.01 Å", "F6": "3 Li (1 at 1.85, 1 at 2.18 and 1 at 2.32 Å) and 1 Co at 1.87 Å", "F7": "1 Co at 1.92 Å and 3 Li (1 at 1.93, 1 at 2.02 and 1 at 2.16 Å)", "F8": "2 Co at 1.95 Å (146° apart) and 2 Li at 2.27 and 2.61 Å", "F10": "2 Co at 1.95 and 2.18 Å and 2 Li at 1.95 and 2.70 Å", "F11": "2 Co at 1.87 and 2.01 Å (134° apart) and 1 Li at 2.51 Å"}, "shortest_distances_of_other_pairs_Å": {"Co–Co": 3.07, "Li–Co": 3.11}, "lowest_mixture_of_other_formulas": [{"formula": "LiCo2F6", "space_group": "P4_2nm", "share_of_atoms": 0.474, "formation_energy_eV_per_atom": -2.469, "structure_is_by_analogy": true}, {"formula": "LiF", "space_group": "Fm-3m", "share_of_atoms": 0.316, "formation_energy_eV_per_atom": -3.182, "structure_is_from": "the Materials Project"}, {"formula": "CoF2", "space_group": "P4_2/mnm", "share_of_atoms": 0.158, "formation_energy_eV_per_atom": -2.363, "structure_is_from": "the Materials Project"}, {"formula": "O2", "share_of_atoms": 0.053}], "energy_above_that_mixture_meV_per_atom": 78}, "notes_on_the_results": {"notes": ["DFT reaches this structure both by itself and after a learned potential has taken the relaxation's first steps. No distortion of lower symmetry was looked for, except any that an order of spins or orbitals brings, so the crystal may be unstable against one.", "Through its 6 to 7 F, each Li shares edges with 3 to 4 Li and 2 to 4 Co, and corners with 1 to 3 Li and 2 to 4 Co. Through its 1 O and 5 F, Co1 shares edges with 4 Li and 1 Co, and corners with 3 Li and 3 Co (Co–O/F–Co 133 to 136°). Through its 1 O and 6 F, Co2 shares edges with 6 Li and 2 Co, and corners with 2 Li and 2 Co. Through its 1 O and 5 F, Co3 shares edges with 1 Li and 1 Co, and corners with 7 Li and 3 Co (Co–O/F–Co 134 to 146°).", "Another structure of this formula, one from the Materials Project in space group P1 too, with much the same sites, lies 17 meV per atom above the crystal.", "The magnetic order is undecided, since the lowest states are too close to rank with confidence.", "Occupations of the d shells' natural orbitals, out of 1 for each spin, with U = 2.3 eV on Co: Co1, majority 1.00 × 3, 0.99 × 2 and minority 0.99, 0.30, 0.24, 0.13, 0.10; Co2, majority 1.00 × 2, 0.99 × 3 and minority 1.00, 0.35, 0.17, 0.14 × 2; Co3, majority 1.00 × 2, 0.99 × 2, 0.98 and minority 1.00, 0.34, 0.18, 0.15, 0.11.", "The electrons with a U may settle in several states, and this is the lowest that a search found in this cell.", "The band gap is indirect, from a point near k = (0.3, 0, −0.32) to the zone-boundary point k = (0, 0.5, −0.5). Both edges of the gap belong to the minority spin. The least direct gap within one spin lies at a point near k = (0.23, 0.5, −0.43). Here k is in the reciprocal axes of the conventional cell."]}, "run_times": {"relaxation_and_ground_state": ["The learned potential PET-OMat, first guess at the structure, which DFT may not use (19 atoms): 14 s on 4 vCPUs (AMD EPYC).", "r²SCAN+U single point, 45 runs (spin-polarised): from 7 s (19 atoms, 48 k-points, light settings) to 84 s (19 atoms, 240 k-points) on 16 vCPUs, summing to 19 min.", "r²SCAN+U single point, 3 runs (19 atoms, light settings): from 22 s (48 k-points) to 61 s (36 k-points, spin-polarised) on 4 vCPUs (Intel Xeon), summing to 2.0 min.", "r²SCAN+U search for the lowest filling of the orbitals, 3 runs (19 atoms, 18 k-points, spin-polarised, light settings): 92 s to 11 min each on 4 vCPUs (Intel Xeon), summing to 23 min.", "r²SCAN+U relaxation, 8 runs: from 13 s (19 atoms, 48 k-points, 2 steps) to 2.0 min (38 atoms, 32 k-points, spin-polarised, 7 steps) on 16 vCPUs, summing to 6.2 min.", "r²SCAN+U single point with band energies, 2 runs (19 atoms, 240 k-points, spin-polarised): 24 s (bands at 67 k-points) and 32 s (bands at 192 k-points) on 16 vCPUs (AMD EPYC).", "Together these used 8.7 vCPU-hours."]}}